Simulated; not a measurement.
{"formula": "Ag5AuZn6", "space_group": "Cmmm", "property": "relaxed structure and formation energy", "method": {"name": "r²SCAN", "program": "dft", "known_error": "On alloys and other crystals with few anions or none in our tests, it missed measured formation enthalpies by 0.05 eV per atom and volumes by 1.5% on average. Its competing phases and elements may have used any of our builds. Put on one zero, their energies agreed within 0.13 meV per atom in nine of ten, but about one magnetic run in fifty ended in another state."}, "notes": ["A learned potential took the relaxation's first steps, and DFT finished it. No distortion of lower symmetry was looked for, except any that an order of spins or orbitals brings, so the crystal may be unstable against one.", "The values with spin–orbit coupling rest on a further run, with no atom moved. All the others leave it out.", "The hull is built from a list of measured and predicted phases of these elements, in the same method. Most of those were relaxed by a learned potential and then loosely by DFT, which in a few left the potential's cell as it was.", "In our tests the cohesive energies of 22 transition metals missed by 0.4 eV per atom on average, and a compound carries its elements' errors in proportion.", "The states at the Fermi level are averaged over about 0.1 eV.", "A label such as Ag1 counts that element's sites, in the structure's order.", "The formation energy is relative to fcc Ag, fcc Au and hcp Zn."], "structure": {"cell": {"a": 4.368, "b": 13.113, "c": 6.499}, "sites": [["Ag", "2a", 0, 0, 0], ["Ag", "4i", 0, 0.3334, 0], ["Ag", "4j", 0, 0.3296, 0.5], ["Au", "2d", 0, 0, 0.5], ["Zn", "4l", 0, 0.5, 0.2545], ["Zn", "8n", 0, 0.1651, 0.2494]], "relaxed_in": "r²SCAN", "before_relaxation": {"source": "a calculated one from the Alexandria database", "space_group": "Cmmm", "cell": {"a": 4.535, "b": 13.661, "c": 6.261}, "sites": [["Ag", "2a", 0, 0, 0], ["Ag", "4i", 0, 0.3337, 0], ["Ag", "4j", 0, 0.3288, 0.5], ["Au", "2d", 0, 0, 0.5], ["Zn", "4l", 0, 0.5, 0.2557], ["Zn", "8n", 0, 0.1648, 0.2482]]}}, "values": {"formation_energy_eV_per_atom": -0.072, "energy_above_hull_meV_per_atom": 15, "cohesive_energy_eV_per_atom": 2.29, "band_gap_eV": 0.0, "states_at_fermi_level_per_eV_per_atom": 0.23, "unenhanced_sommerfeld_coefficient_mJ_per_K2_per_mol_of_atoms": 0.55, "density_g_per_cm3": 10.07, "volume_Å3_per_atom": 15.51, "magnetic_order": "none", "formation_energy_with_spin_orbit_eV_per_atom": -0.076, "band_gap_with_spin_orbit_eV": 0.0, "states_at_fermi_level_with_spin_orbit_per_eV_per_atom": 0.23, "dimensions_of_bonding": 3, "is_polar": false, "nearest_neighbours_Å": {"Ag–Zn": 2.7, "Au–Zn": 2.7}, "neighbours": {"Ag1": "8 Zn (4 at 2.70 and 4 at 2.74 Å) and 4 Ag at 3.09 Å", "Ag2": "8 Zn (4 at 2.72 and 4 at 2.74 Å) and 4 Ag at 3.09 Å", "Ag3": "8 Zn (2 at 2.70, 4 at 2.73 and 2 at 2.75 Å), 2 Ag at 3.02 Å and 2 Au at 3.12 Å", "Au": "8 Zn (4 at 2.70 and 4 at 2.71 Å) and 4 Ag at 3.12 Å", "Zn1": "2 Au at 2.70 Å, 6 Ag (4 at 2.74 and 2 at 2.75 Å) and 5 Zn (4 at 3.08 and 1 at 3.19 Å)", "Zn2": "7 Ag at 2.70 to 2.74 Å, 1 Au at 2.71 Å and 4 Zn (2 at 3.08 and 2 at 3.12 Å)"}, "lowest_mixture_of_other_formulas": [{"formula": "Ag2Zn", "space_group": "P-62m", "share_of_atoms": 0.531, "formation_energy_eV_per_atom": -0.038, "structure_is_from": "Alexandria"}, {"formula": "AuZn3", "space_group": "Pm-3n", "share_of_atoms": 0.333, "formation_energy_eV_per_atom": -0.18, "structure_is_from": "the Materials Project"}, {"formula": "Ag6Zn7", "space_group": "R-3m", "share_of_atoms": 0.135, "formation_energy_eV_per_atom": -0.052, "structure_is_from": "Alexandria"}], "energy_above_that_mixture_meV_per_atom": 15}, "notes_on_the_results": {"notes": ["Another structure of this formula, one from Alexandria in space group C2/m, lies 2 meV per atom above the crystal, which counts as a tie, and has nearly the same volume.", "No lower state came from starting with parallel spins."]}, "run_times": {"relaxation_and_ground_state": ["The learned potential PET-MAD, first guess at the structure, which DFT may not use (12 atoms): 14 s on 4 vCPUs (AMD EPYC).", "r²SCAN single point, 5 runs (12 atoms): from 13 s (48 k-points, spin-polarised) to 62 s (480 k-points) on 4 vCPUs (Intel Xeon), summing to 2.9 min.", "r²SCAN relaxation, 2 runs (12 atoms): 14 s (480 k-points, 7 steps) and 17 s (192 k-points, 8 steps) on 16 vCPUs.", "r²SCAN single point with band energies (12 atoms, 216 k-points, bands at 214 k-points): 24 s on 16 vCPUs (Intel Xeon).", "r²SCAN single point with density of states (12 atoms, 144 k-points, 1,152-point k-mesh for the density of states): 21 s on 16 vCPUs (Intel Xeon).", "r²SCAN+SOC single point with density of states (12 atoms, 144 k-points, 1,152-point k-mesh for the density of states): 45 s on 16 vCPUs (Intel Xeon).", "Together these used 45 vCPU-minutes."]}}